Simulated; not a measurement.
{"formula": "FeAlTeO6", "space_group": "P-31c", "property": "infrared spectrum", "method": {"name": "r²SCAN+U (U = 2.5 eV on Fe), from the harmonic vibrations at Γ and the Born charges, with those charges from Berry phases, and with the electronic permittivity in HSE06", "program": "dft", "known_error": "In our tests of r²SCAN on 200 measured infrared and Raman lines of 41 crystals, half of the frequencies were within 1.6% and nine in ten within 7%, soft ones worst, but no intensity was compared with a measurement; none of those tests was on a magnet."}, "notes": ["In our tests HSE06's electronic permittivity was 5% below the measured one in MnO, and 7 to 25% below PBEsol+U's in four oxides.", "By symmetry, the optical modes are 3A1g + 8Eg, seen in Raman spectra alone; 5A2u + 9Eu, seen in infrared spectra alone; and 4A1u + 5A2g, seen in neither.", "Only a few kinds of bond are examined in naming a mode's motion, so it may also stretch others.", "The lines are at their harmonic, transverse frequencies. Stability away from Γ wasn't calculated. Intensities are areas, averaged over directions and for a mole of the formula as it's written. A relative one has the largest as 100, and is null where symmetry forbids the line. Brackets give the direction of the field that is absorbed. Only the main shares of the kinetic energy are given.", "The values leave out spin–orbit coupling.", "The remaining notes are on the crystal's structure and ground state.", "In our tests on oxides, the gap in r²SCAN with a U missed measured ones by 0.5 eV on average, and was about as often too wide as too narrow.", "r²SCAN+U can choose the wrong magnetic order, or give one to a crystal that really has none."], "values": {"infrared_active_lines": 14, "strongest_line_cm-1": 550, "its_intensity_km_per_mol": 2683, "total_intensity_km_per_mol": 8282, "highest_polar_longitudinal_frequency_cm-1": 793, "lines": [{"frequency_cm-1": 127, "symmetry": "Eg", "relative_intensity": null, "raman_active": true, "kinetic_energy": "Te 56%, O 33%"}, {"frequency_cm-1": 167, "symmetry": "A2g", "relative_intensity": null, "raman_active": false, "kinetic_energy": "Te 84%"}, {"frequency_cm-1": 191, "symmetry": "Eu (⊥ c)", "relative_intensity": 1, "raman_active": false, "kinetic_energy": "Fe 93%"}, {"frequency_cm-1": 220, "symmetry": "A2u (∥ c)", "relative_intensity": 28, "raman_active": false, "kinetic_energy": "Fe 63%, O 32%"}, {"frequency_cm-1": 226, "symmetry": "A2u (∥ c)", "relative_intensity": 0, "raman_active": false, "kinetic_energy": "Al 42%, Te 40%"}, {"frequency_cm-1": 226, "symmetry": "Eu (⊥ c)", "relative_intensity": 31, "raman_active": false, "kinetic_energy": "Fe 81%"}, {"frequency_cm-1": 241, "symmetry": "A2g", "relative_intensity": null, "raman_active": false, "kinetic_energy": "Al 65%, O 34%"}, {"frequency_cm-1": 270, "symmetry": "Eu (⊥ c)", "relative_intensity": 2, "raman_active": false, "kinetic_energy": "O 96%"}, {"frequency_cm-1": 281, "symmetry": "A1u", "relative_intensity": null, "raman_active": false, "kinetic_energy": "Fe 95%"}, {"frequency_cm-1": 331, "symmetry": "Eg", "relative_intensity": null, "raman_active": true, "kinetic_energy": "O 94%"}, {"frequency_cm-1": 359, "symmetry": "A2u (∥ c)", "relative_intensity": 4, "raman_active": false, "kinetic_energy": "O 85%"}, {"frequency_cm-1": 367, "symmetry": "Eu (⊥ c)", "relative_intensity": 37, "raman_active": false, "kinetic_energy": "O 77%, Te 19%"}, {"frequency_cm-1": 393, "symmetry": "Eg", "relative_intensity": null, "raman_active": true, "kinetic_energy": "O 83%, Te 17%"}, {"frequency_cm-1": 406, "symmetry": "A2g", "relative_intensity": null, "raman_active": false, "kinetic_energy": "O 92%"}, {"frequency_cm-1": 419, "symmetry": "A1u", "relative_intensity": null, "raman_active": false, "kinetic_energy": "O 99%"}, {"frequency_cm-1": 431, "symmetry": "Eu (⊥ c)", "relative_intensity": 11, "raman_active": false, "kinetic_energy": "O 71%"}, {"frequency_cm-1": 436, "symmetry": "Eg", "relative_intensity": null, "raman_active": true, "kinetic_energy": "O 80%"}, {"frequency_cm-1": 464, "symmetry": "A1g", "relative_intensity": null, "raman_active": true, "kinetic_energy": "O 100%"}, {"frequency_cm-1": 479, "symmetry": "Eg", "relative_intensity": null, "raman_active": true, "kinetic_energy": "Al 59%, O 36%"}, {"frequency_cm-1": 481, "symmetry": "Eu (⊥ c)", "relative_intensity": 13, "raman_active": false, "kinetic_energy": "Al 47%, O 44%"}, {"frequency_cm-1": 524, "symmetry": "A2u (∥ c)", "relative_intensity": 45, "raman_active": false, "kinetic_energy": "O 52%, Al 38%", "motion": "stretches Al–O"}, {"frequency_cm-1": 550, "symmetry": "Eu (⊥ c)", "relative_intensity": 100, "raman_active": false, "kinetic_energy": "O 72%, Al 25%", "motion": "stretches Al–O"}, {"frequency_cm-1": 567, "symmetry": "A2g", "relative_intensity": null, "raman_active": false, "kinetic_energy": "O 84%, Al 15%", "motion": "stretches Al–O"}, {"frequency_cm-1": 576, "symmetry": "Eg", "relative_intensity": null, "raman_active": true, "kinetic_energy": "O 80%, Al 18%", "motion": "stretches Al–O"}, {"frequency_cm-1": 597, "symmetry": "Eg", "relative_intensity": null, "raman_active": true, "kinetic_energy": "O 99%", "motion": "stretches Te–O"}, {"frequency_cm-1": 610, "symmetry": "Eu (⊥ c)", "relative_intensity": 0, "raman_active": false, "kinetic_energy": "O 99%", "motion": "stretches Te–O"}, {"frequency_cm-1": 614, "symmetry": "A1g", "relative_intensity": null, "raman_active": true, "kinetic_energy": "O 100%", "motion": "stretches Al–O"}, {"frequency_cm-1": 629, "symmetry": "A1u", "relative_intensity": null, "raman_active": false, "kinetic_energy": "O 98%", "motion": "stretches Al–O"}, {"frequency_cm-1": 631, "symmetry": "A2u (∥ c)", "relative_intensity": 22, "raman_active": false, "kinetic_energy": "O 90%", "motion": "stretches Te–O"}, {"frequency_cm-1": 677, "symmetry": "Eg", "relative_intensity": null, "raman_active": true, "kinetic_energy": "O 95%", "motion": "stretches Te–O"}, {"frequency_cm-1": 697, "symmetry": "Eu (⊥ c)", "relative_intensity": 12, "raman_active": false, "kinetic_energy": "O 96%", "motion": "stretches Te–O"}, {"frequency_cm-1": 717, "symmetry": "A1u", "relative_intensity": null, "raman_active": false, "kinetic_energy": "O 98%", "motion": "stretches Te–O"}, {"frequency_cm-1": 725, "symmetry": "A1g", "relative_intensity": null, "raman_active": true, "kinetic_energy": "O 100%", "motion": "stretches Te–O"}, {"frequency_cm-1": 777, "symmetry": "A2g", "relative_intensity": null, "raman_active": false, "kinetic_energy": "O 76%", "motion": "stretches Te–O"}]}, "structure": {"cell": {"a": 4.926, "c": 8.771}, "sites": [["Fe", "2b", 0, 0, 0], ["Al", "2c", "1/3", "2/3", 0.25], ["Te", "2d", "2/3", "1/3", 0.25], ["O", "12i", 0.0036, 0.3493, 0.1323]], "relaxed_in": "r²SCAN+U (U = 2.5 eV on Fe)", "starting_structure": "a calculated one from the Alexandria database"}, "ground_state": {"method": "r²SCAN+U", "program": "dft", "energy_above_hull_meV_per_atom": 70, "magnetic_order": "antiferromagnetic"}, "notes_on_the_results": {"notes": ["The Born charges, as means over directions and each element's atoms, are 4.15 for Fe, 3.12 for Al, 5.49 for Te and −2.13 for O. A line's dipole needn't follow from the mean Born charges, since their principal values run from −3.13 to −1.29 for O."]}, "run_times": {"this_property": ["r²SCAN+U finite-difference Γ-point phonons with their ground state (18 atoms, 75 k-points, spin-polarised): 3.4 min on 16 vCPUs (Intel Xeon).", "r²SCAN+U single point with Berry-phase polarisation, 10 runs (18 atoms, 144 k-points, spin-polarised): 9 to 54 s each on 16 vCPUs (Intel Xeon), summing to 5.1 min.", "HSE06 single point (18 atoms, 32 k-points, spin-polarised): 52 s on 16 vCPUs (Intel Xeon).", "HSE06 DFPT permittivity and Born charges with their ground state (18 atoms, 32 k-points, further k-points of its own for the field's response, spin-polarised): 3.3 min on 32 vCPUs (Intel Xeon).", "Together these used 4.3 vCPU-hours."]}}